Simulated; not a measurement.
{"formula": "CeY2N3", "space_group": "P-3m1", "property": "band gap", "method": {"name": "HSE06, without phonons or spin–orbit coupling", "program": "dft", "known_error": "In our tests HSE06 left no gap in two magnets that are measured to have one of about 1 eV or more."}, "notes": ["The calculation keeps the crystal's symmetry, so it could miss a gap that needs orbitals or charges to order, or atoms to pair.", "The remaining notes are on the crystal's structure and ground state.", "r²SCAN leaves the 4f electron of trivalent Ce at the Fermi level, which can make an insulator a metal. A partly filled 4f shell has several states in r²SCAN, and a calculation can end in one that is up to 0.1 eV per atom above the lowest.", "r²SCAN can give a metal moments that are too large, or that the real one lacks, and can choose the wrong order."], "caution": "The crystal's structure or ground state is in some doubt; see the notes after the results.", "structure": {"cell": {"a": 3.5, "c": 8.603}, "sites": [["Ce", "1a", 0, 0, 0], ["Y", "2d", "1/3", "2/3", 0.3385], ["N", "1b", 0, 0, 0.5], ["N", "2d", "1/3", "2/3", 0.8292]], "relaxed_in": "r²SCAN", "starting_structure": "a calculated one from the Alexandria database"}, "values": {"band_gap_eV": 0.0, "sizes_of_the_largest_moments_within_atomic_spheres_μB": {"Ce": 0.81}}, "ground_state": {"method": "r²SCAN", "program": "dft", "energy_above_hull_meV_per_atom": 12, "band_gap_eV": 0.0, "magnetic_order": "ferromagnetic", "kind_of_order_is_decided_in_this_method": false}, "notes_on_the_results": {"notes": ["Neither spin has a gap at the Fermi level in HSE06.", "The remaining notes are on the crystal's structure and ground state.", "The magnetic order is undecided, since the lowest states are too close to rank with confidence."]}, "run_times": {"this_property": ["HSE06 single point with band energies, 2 runs (6 atoms, 243 k-points, bands at 4 k-points, spin-polarised): 78 s to 3.0 min each on 16 vCPUs (Intel Xeon).", "PBEsol+U single point, 2 runs (6 atoms, 36 k-points, spin-polarised): 6 to 7 s each on 4 vCPUs (Intel Xeon).", "PBEsol+U search for the lowest filling of the orbitals (6 atoms, 36 k-points, spin-polarised, light settings): 10 s on 4 vCPUs (Intel Xeon).", "Together these used 71 vCPU-minutes."]}}